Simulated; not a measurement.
{"formula": "Na2IrH7", "space_group": "C2/c", "property": "effective masses", "method": {"name": "r²SCAN+rVV10 without spin–orbit coupling or phonons, as the bare bands' conductivity masses, averaged over each edge's carriers at 300 K", "program": "The DFT code and BoltzTraP2 26.3.1", "known_error": "We have no test on the edges of a gap that may lie between d levels, whose masses depend strongly on the functional."}, "notes": ["The layers lie in the bc plane.", "A carrier's mass is the harmonic mean over directions.", "The distance to the next band is the least at one k-point, among the states within 0.1 eV of the edge.", "Spin–orbit coupling on its heavy atoms can change the masses markedly.", "Coordinates of k are in the reciprocal axes of the conventional cell.", "The remaining notes are on the crystal's structure and ground state.", "The gap in r²SCAN+rVV10 is typically 20 to 30% too narrow, by our tests.", "With spin–orbit coupling a gap in r²SCAN+rVV10 is usually too narrow, so it needn't be nearer the real one than the gap without."], "values": {"electron_mass_mₑ": 0.64, "electron_masses_by_direction_mₑ": {"at 12° from a": 0.47, "along b": 0.74, "at 12° from the normal to the ab plane": 0.81}, "electron_mass_within_layers_mₑ": 0.73, "electron_density_of_states_mass_mₑ": 0.95, "effective_density_of_conduction_states_at_300_K_per_cm3": 2.3e+19, "conduction_bottom_at": "Γ", "distance_to_the_next_conduction_band_eV": 0.78, "hole_mass_mₑ": 1.9, "hole_masses_by_direction_mₑ": {"at 9° from c": 1.0, "at 9° from the normal to the bc plane": 2.4, "along b": 5.0}, "hole_mass_within_layers_mₑ": 1.7, "hole_density_of_states_mass_mₑ": 2.0, "effective_density_of_valence_states_at_300_K_per_cm3": 7.1e+19, "valence_top_at": "zone-boundary point k = (1, 0, 0)", "distance_to_the_next_valence_band_eV": 0.11}, "structure": {"cell": {"a": 11.746, "b": 4.89, "c": 9.252, "beta": 126.56}, "sites": [["Na", "8f", 0.114, 0.2383, 0.0261], ["Ir", "4e", 0, 0.2522, 0.25], ["H", "4e", 0, 0.5783, 0.25], ["H", "8f", 0.0807, 0.2543, 0.471], ["H", "8f", 0.0981, 0.009, 0.7739], ["H", "8f", 0.1484, 0.3734, 0.2997]], "relaxed_in": "r²SCAN+rVV10", "starting_structure": "a calculated one from the Alexandria database"}, "ground_state": {"method": "r²SCAN+rVV10", "program": "dft", "energy_above_hull_meV_per_atom": 57, "magnetic_order": "none"}, "notes_on_the_results": {"notes": ["The remaining notes are on the crystal's structure and ground state.", "The crystal lies 57 meV per atom above another structure of this formula, one from our own calculations in space group Cmcm."]}, "run_times": {"this_property": ["r²SCAN+rVV10 single point with band energies, 5 runs (20 atoms, 48 k-points): from 4 s (bands at 85 k-points) to 20 s (bands at 320 k-points) on 16 vCPUs, summing to 65 s.", "BoltzTraP2, band interpolation and Boltzmann transport (20 atoms, 7 bands, 605 irreducible k-points): 8 s on 4 vCPUs (AMD EPYC).", "Together these used 18 vCPU-minutes."]}}